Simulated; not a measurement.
{"reaction": "Ge(OiPr)4 → GeH(OiPr)3 + Me2CO", "what": "β-Hydride elimination from OiPr in tetraisopropoxygermane, in the gas", "ligands": {"OiPr": "isopropoxo"}, "about": "Each species is calculated as one uncharged molecule in vacuum, in its lowest form found, whatever its form in a real solid, liquid or vapour. Molecules are chosen to fill series, and some have never been made.", "series": ["β-Hydride elimination from OiPr in M(OiPr)4, in the gas", "β-Hydride elimination from X in GeX4, in the gas", "β-Hydride elimination from OiPr in Ge(OiPr)Z3, in the gas"], "method": {"program": "The DFT code, in Gaussian basis sets, with all electrons and scalar relativity (X2C).", "structures": "Shapes, conformers and spins were searched with the learned potential OrbMol-v2. The lowest few of each spin were then relaxed in PBE0-D3(BJ), which also gave the harmonic vibrations. That used x2c-TZVPPall on C and H, and the energies' basis on other atoms.", "energies": "Single points on those structures, each with a search for lower electronic states, in x2c-TZVPPall (quadruple zeta from K on) with added diffuse functions, and with no counterpoise correction. Open shells are unrestricted, and so is a singlet where that lowers it. Each species has the spin that is lowest in ωB97M-V, which is the main method. ωB97M(2) is a double hybrid.", "thermal_terms": "An ideal gas at 1 bar, of rigid rotors with PBE0-D3(BJ)'s unscaled harmonic vibrations. The entropy of modes under about 100 cm⁻¹ is damped by Grimme's formula. Only one conformer counts, so entropies and free energies of floppy molecules are rough. All the methods share these terms, and the spin–orbit shift.", "charges_and_bond_orders": "Intrinsic charges and spin populations come from the DFT code's own form of intrinsic atomic orbitals, and bond orders are Wiberg–Mayer indices in similar orbitals.", "spin_orbit_coupling": "Only degenerate radicals' first-order lowering is counted, from their PBE0 orbitals, or for a free atom from the DFT code's built-in PBE atom."}, "check_against_measurements": "This kind of step is unchecked, as the check had no such case. On 16 measured enthalpies of reductive elimination (of H2, CH4, SiH4 or a halogen, mostly from groups 13 and 14), ωB97M-V is off by a mean of 11 kJ/mol (3.7%), and passes the marks that were set beforehand.", "check_of_the_search": "Of 139 random reactions that were searched again, with 2.5 times the effort and other random starts, 0 of 263 species and 2 of 32 saddles came out over 4 kJ/mol lower. The largest fall in a barrier was 41 kJ/mol (13%). The reaction enthalpies moved by a mean of 0.1 kJ/mol (0.04%). That leaves out 1 whose repeat hadn't ended.", "products_less_reactants": {"enthalpy_at_298_K_kJ_per_mol": {"ωB97M-V": 99.2, "PBE0-D3(BJ)": 99.3, "r²SCAN-D4": 99.2, "ωB97M(2)": 101.8}, "agreement": "The 4 values agree on its sign. They span 3 kJ/mol, or 3% of ωB97M-V's.", "its_parts_kJ_per_mol": {"ωB97M-V electronic energy": 116.3, "spin–orbit shift": 0.0, "PBE0-D3(BJ) zero-point energy": -18.5, "heating to 298 K": 1.3}, "PBE0-D3(BJ)_entropy_at_298_K_J_per_mol_K": 198, "ωB97M-V_Gibbs_energy_at_1_bar_kJ_per_mol": {"298 K": 40, "500 K": -1, "700 K": -43}, "D3(BJ)_dispersion's_part_of_PBE0's_value_kJ_per_mol": 14.8}, "barrier": {"path": "One step, in the reactant's spin, in which a hydrogen moves from the ligand's β carbon to the centre, through a four-membered ring. No other mechanism was searched, and one may be faster.", "search": "It's the lowest found in 48 tries with the learned potential OrbMol-v2, refined in PBE0-D3(BJ). Only the potential's own saddle, which lies close by, was followed downhill to both sides.", "check_against_measurements": "This reaction counts as unchecked, as the check had too few cases like it. A check on 9 measured activation energies (of β-hydride elimination from alkyls of B, Al and Ga, and of the decay of SiH4, Si2H6 and GeH4) missed its marks, as only 5 gave a saddle in PBE0. With ωB97M-V added for such saddles, 9 of the same cases give one, and ωB97M-V is off by a mean of 10 kJ/mol (6.3%), and most on Si2H6, whose saddle lies under its products. Its changes between like molecules are 83% off, and too few are clear for a verdict.", "from_the_separate_reactants_to_the_saddle_without_tunnelling": {"enthalpy_at_298_K_kJ_per_mol": {"ωB97M-V": 241.0, "PBE0-D3(BJ)": 231.5, "r²SCAN-D4": 217.8, "ωB97M(2)": 244.2}, "agreement": "The 4 values agree on its sign. They span 26 kJ/mol, or 11% of ωB97M-V's.", "its_parts_kJ_per_mol": {"ωB97M-V electronic energy": 257.7, "spin–orbit shift": 0.0, "PBE0-D3(BJ) zero-point energy": -15.3, "heating to 298 K": -1.4}, "PBE0-D3(BJ)_entropy_at_298_K_J_per_mol_K": -7, "ωB97M-V_Gibbs_energy_at_1_bar_kJ_per_mol": {"298 K": 243, "500 K": 243, "700 K": 243}, "D3(BJ)_dispersion's_part_of_PBE0's_value_kJ_per_mol": -4.0}, "saddle_in_PBE0-D3(BJ)": {"imaginary_wavenumber_cm⁻¹": 624, "breaking": [{"bond": "C–H", "length_Å": 1.521, "order": 0.33}, {"bond": "Ge–O", "length_Å": 2.098, "order": 0.29}], "forming": [{"bond": "Ge–H", "length_Å": 1.67, "order": 0.44}], "moving_hydrogen's_intrinsic_charge_e": -0.1, "centre's_intrinsic_charge_e": 1.5, "atoms_Å": "Ge 0.000 0.000 0.000; C -3.842 1.035 0.811; C -2.816 0.286 -0.011; C -3.097 -1.200 -0.074; O -1.554 0.540 0.603; H -3.868 0.650 1.833; H -3.601 2.099 0.851; H -4.835 0.922 0.373; H -2.795 0.684 -1.029; H -2.345 -1.711 -0.678; H -4.075 -1.383 -0.524; H -3.093 -1.630 0.930; C 0.070 -2.951 1.617; C 1.073 -2.491 0.580; C 1.672 -3.646 -0.192; O 0.438 -1.651 -0.390; H 0.546 -3.613 2.344; H -0.749 -3.492 1.138; H -0.343 -2.098 2.159; H 1.869 -1.932 1.079; H 0.888 -4.200 -0.713; H 2.189 -4.329 0.484; H 2.387 -3.284 -0.932; C 1.441 0.369 -2.942; C 0.258 0.918 -2.195; C -0.047 2.377 -2.402; O -0.732 0.122 -1.962; H 1.674 -0.632 -2.585; H 1.135 0.293 -3.991; H 2.315 1.017 -2.880; H 0.944 1.086 -0.848; H 0.844 3.004 -2.356; H -0.485 2.464 -3.402; H -0.789 2.717 -1.681; C 0.796 2.660 1.848; C 0.649 1.269 2.439; C 1.574 1.060 3.620; O 0.960 0.264 1.490; H 1.809 2.804 1.466; H 0.087 2.812 1.031; H 0.599 3.423 2.603; H -0.389 1.141 2.768; H 2.614 1.188 3.312; H 1.355 1.777 4.414; H 1.457 0.052 4.020"}}, "rates": {"method": "Transition-state theory for this one path, with no tunnelling or recrossing. It's capped where the step or its reverse would outrun the collisions of hard spheres 5 Å across. It's the forward rate alone, in the high-pressure limit, so a small molecule at a reactor's pressure can be far slower, and a surface far faster. The rates aren't checked against measurements, and an error of 10 kJ/mol changes one 8-fold at 300 °C. The methods share their entropies, whose error can be tenfold too, and isn't in the spread.", "200 °C": {"log10_of_the_rate_per_s": {"ωB97M-V": -13.9, "PBE0-D3(BJ)": -12.8, "r²SCAN-D4": -11.3, "ωB97M(2)": -14.2}, "spread_across_methods_in_powers_of_ten": 2.9, "in_ωB97M-V": {"set_by": "the saddle", "ΔH_kJ_per_mol": 241, "log10_of_the_prefactor_of_exp(−ΔH/RT)_per_s": 12.7}}, "300 °C": {"log10_of_the_rate_per_s": {"ωB97M-V": -9.1, "PBE0-D3(BJ)": -8.2, "r²SCAN-D4": -7.0, "ωB97M(2)": -9.4}, "spread_across_methods_in_powers_of_ten": 2.4, "in_ωB97M-V": {"set_by": "the saddle", "ΔH_kJ_per_mol": 241, "log10_of_the_prefactor_of_exp(−ΔH/RT)_per_s": 12.9}}, "400 °C": {"log10_of_the_rate_per_s": {"ωB97M-V": -5.7, "PBE0-D3(BJ)": -5.0, "r²SCAN-D4": -3.9, "ωB97M(2)": -6.0}, "spread_across_methods_in_powers_of_ten": 2.1, "in_ωB97M-V": {"set_by": "the saddle", "ΔH_kJ_per_mol": 241, "log10_of_the_prefactor_of_exp(−ΔH/RT)_per_s": 13.0}}}, "species": [{"species": "Ge(OiPr)4", "name": "tetraisopropoxygermane", "formula": "C12H28GeO4", "spin": "singlet", "starts_relaxed": {"by the learned potential": 48, "by DFT, until clearly higher": 2}, "in_PBE0-D3(BJ)": {"bonds_to_the_centre": [{"ligand": "OiPr", "count": 4, "distances_Å": {"Ge–O": 1.751}, "bond_order": 0.78, "relaxed_force_constant_N_per_m": 404, "ligand's_intrinsic_charge_e": -0.41}], "angles_degrees": {"O–Ge–O": [106, 117]}, "centre's_charge_e": {"intrinsic": 1.63, "Bader": 2.49}, "dipole_moment_D": 0.02, "highest_filled_level_eV": -7.81, "orbital_gap_eV": 7.57, "zero_point_energy_kJ_per_mol": 1035.5, "entropy_at_298_K_J_per_mol_K": 668, "strongest_harmonic_infrared_bands_[cm⁻¹,km/mol]": [[707, 146], [1008, 579], [1151, 482], [3048, 123], [3129, 251]], "atoms_Å": "Ge 0.000 0.000 0.000; C -3.332 -0.673 2.160; C -2.529 -0.711 0.879; C -2.607 -2.059 0.191; O -1.180 -0.397 1.231; H -2.963 -1.427 2.858; H -3.250 0.305 2.635; H -4.386 -0.874 1.957; H -2.903 0.060 0.196; H -2.017 -2.069 -0.727; H -3.641 -2.296 -0.068; H -2.226 -2.842 0.850; C 1.279 -2.962 0.873; C 1.793 -2.096 -0.259; C 2.417 -2.911 -1.369; O 0.728 -1.347 -0.849; H 2.096 -3.536 1.316; H 0.525 -3.659 0.502; H 0.825 -2.356 1.659; H 2.538 -1.396 0.137; H 1.683 -3.604 -1.785; H 3.263 -3.488 -0.991; H 2.771 -2.261 -2.170; C -1.429 1.664 -3.379; C -0.323 1.085 -2.528; C 0.912 1.964 -2.512; O -0.855 0.931 -1.211; H -2.305 1.014 -3.363; H -1.721 2.646 -3.000; H -1.099 1.776 -4.413; H -0.050 0.096 -2.914; H 1.308 2.083 -3.522; H 0.666 2.952 -2.115; H 1.697 1.532 -1.889; C 0.408 2.990 1.404; C 1.047 1.712 1.911; C 2.370 1.965 2.597; O 1.308 0.812 0.832; H 1.069 3.484 0.690; H -0.542 2.787 0.906; H 0.217 3.675 2.233; H 0.362 1.227 2.615; H 3.069 2.437 1.904; H 2.236 2.623 3.457; H 2.807 1.027 2.942"}}, {"species": "GeH(OiPr)3", "name": "triisopropoxygermane", "formula": "C9H22GeO3", "spin": "singlet", "starts_relaxed": {"by the learned potential": 48, "by DFT, until clearly higher": 2}, "in_PBE0-D3(BJ)": {"bonds_to_the_centre": [{"ligand": "H", "count": 1, "distances_Å": {"Ge–H": 1.517}, "bond_order": 0.89, "relaxed_force_constant_N_per_m": 285, "ligand's_intrinsic_charge_e": -0.1}, {"ligand": "OiPr", "count": 2, "distances_Å": {"Ge–O": 1.766}, "bond_order": 0.76, "relaxed_force_constant_N_per_m": 378, "ligand's_intrinsic_charge_e": -0.43}, {"ligand": "OiPr", "count": 1, "distances_Å": {"Ge–O": 1.751}, "bond_order": 0.81, "relaxed_force_constant_N_per_m": 411, "ligand's_intrinsic_charge_e": -0.41}], "angles_degrees": {"H–Ge–O": [106, 110, 115], "O–Ge–O": [105, 110, 111]}, "centre's_charge_e": {"intrinsic": 1.38, "Bader": 2.23}, "dipole_moment_D": 1.43, "highest_filled_level_eV": -7.79, "orbital_gap_eV": 7.58, "zero_point_energy_kJ_per_mol": 797.5, "entropy_at_298_K_J_per_mol_K": 570, "strongest_harmonic_infrared_bands_[cm⁻¹,km/mol]": [[721, 262], [1011, 262], [1151, 199], [1166, 120], [3132, 173]], "atoms_Å": "Ge 0.000 0.000 0.000; H 1.469 0.315 0.205; C -0.985 -2.331 -3.125; C -0.072 -1.951 -1.980; C 1.393 -2.052 -2.359; O -0.404 -0.619 -1.604; H -0.821 -1.661 -3.973; H -0.792 -3.355 -3.449; H -2.030 -2.253 -2.824; H -0.267 -2.624 -1.135; H 2.039 -1.792 -1.517; H 1.642 -3.068 -2.669; H 1.615 -1.372 -3.184; C -3.077 2.454 0.456; C -2.204 1.640 -0.473; C -2.003 2.311 -1.815; O -0.944 1.464 0.176; H -3.202 1.948 1.414; H -4.063 2.615 0.016; H -2.617 3.427 0.643; H -2.675 0.663 -0.640; H -1.518 3.280 -1.678; H -1.379 1.692 -2.460; H -2.963 2.471 -2.312; C -2.563 -2.214 0.702; C -1.771 -1.355 1.669; C -1.717 -1.961 3.054; O -0.428 -1.194 1.225; H -3.593 -2.331 1.046; H -2.112 -3.205 0.623; H -2.586 -1.768 -0.294; H -2.246 -0.367 1.738; H -2.723 -2.092 3.458; H -1.228 -2.937 3.015; H -1.150 -1.320 3.729"}}, {"species": "Me2CO", "name": "acetone", "formula": "C3H6O", "smiles": "CC(C)=O", "spin": "singlet"}], "run_times": ["search over shapes, conformers and spins, with the learned potential OrbMol-v2, 3 runs (10 to 45 atoms): 17 to 816 s each on 4 vCPUs (AMD EPYC, Intel Xeon).", "PBE0-D3(BJ) relaxations and vibrations, in the DFT code, 2 runs (35 to 45 atoms): 440 to 702 s each on 16 vCPUs (AMD EPYC).", "single points in four functionals, with PBE0's charges and bond orders, in the DFT code, 3 runs (35 to 45 atoms): 259 to 362 s each on 16 vCPUs (AMD EPYC).", "PBE0-D3(BJ) relaxations and vibrations, in the DFT code (10 atoms): 15 s on 4 vCPUs (AMD EPYC).", "single points in four functionals, with PBE0's charges and bond orders, in the DFT code (10 atoms): 29 s on 4 vCPUs (AMD EPYC).", "search for the saddle point, with the learned potential OrbMol-v2 (45 atoms): 2,525 s on 4 vCPUs (AMD EPYC).", "PBE0-D3(BJ) saddle search and vibrations, in the DFT code (45 atoms): 569 s on 16 vCPUs (AMD EPYC)."]}